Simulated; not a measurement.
{"formula": "Ta5Ru6Ge", "space_group": "Immm", "property": "electric field gradients and quadrupole couplings", "method": {"name": "r²SCAN", "program": "dft", "known_error": "In our tests on 74 crystals, 83 quadrupole couplings of various elements lay typically 10% from the measured ones, and within 25% four times in five, though small ones can be far off."}, "notes": ["The gradients are for atoms at rest. Vzz is the tensor's principal value of largest size. A coupling is the size of eQVzz/h, for the isotope's tabulated quadrupole moment Q (Stone, IAEA, INDC(NDS)-0833, 2021). A site's number counts its element's sites in the structure's order.", "Spin–orbit coupling is left out, which can move the gradients at and beside Ta. In our tests it moved some heavy elements' by next to nothing, and Bi's in Bi₂Se₃ by over half."], "caution": "Some of these results are doubtful; see the notes after them.", "values": {"sites": {"Ta1": {"Vzz_1e21_V_per_m2": 18.8, "asymmetry": 0.27, "isotope": "181Ta", "quadrupole_coupling_size_MHz": 1443, "highest_NQR_line_MHz": 307}, "Ta2": {"Vzz_1e21_V_per_m2": -8.87, "asymmetry": 0.18, "isotope": "181Ta", "quadrupole_coupling_size_MHz": 680, "highest_NQR_line_MHz": 145}, "Ta3": {"Vzz_1e21_V_per_m2": 2.74, "asymmetry": 0.79, "isotope": "181Ta", "quadrupole_coupling_size_MHz": 210, "highest_NQR_line_MHz": 42.0}, "Ru1": {"Vzz_1e21_V_per_m2": -2.74, "asymmetry": 0.98, "isotope": "101Ru", "quadrupole_coupling_size_MHz": 30.4, "highest_NQR_line_MHz": 8.07}, "Ru2": {"Vzz_1e21_V_per_m2": 3.69, "asymmetry": 0.33, "isotope": "101Ru", "quadrupole_coupling_size_MHz": 41.1, "highest_NQR_line_MHz": 12.1}, "Ge": {"Vzz_1e21_V_per_m2": -2.27, "asymmetry": 0.21, "Vzz_axis": "along a", "isotope": "73Ge", "quadrupole_coupling_size_MHz": 10.8, "highest_NQR_line_MHz": 1.79}}}, "structure": {"cell": {"a": 4.293, "b": 6.711, "c": 12.769}, "sites": [["Ta", "2a", 0, 0, 0], ["Ta", "4i", 0, 0, 0.3267], ["Ta", "4j", 0.5, 0, 0.1515], ["Ru", "4h", 0, 0.2229, 0.5], ["Ru", "8l", 0, 0.2662, 0.1672], ["Ge", "2d", 0.5, 0, 0.5]], "relaxed_in": "r²SCAN", "starting_structure": "a calculated one from the Alexandria database"}, "ground_state": {"method": "r²SCAN", "program": "dft", "energy_above_hull_meV_per_atom": 24, "magnetic_order": "none"}, "notes_on_the_results": {"notes": ["By Löwdin's projections, Ge's p orbital along the axis of Vzz holds 1.02 electrons, and the two across it 0.99 each on average. These counts move charge from anions to cations, so they compare only between sites with like neighbours, and to about 0.03 electron. In our tests an imbalance of under 0.2 electron followed the gradient poorly.", "At Ta1, Ta2, Ta3, Ru1 and Ru2, a coarser mesh of k-points may change the gradient by up to a quarter, or by 0.04 × 10²¹ V/m² where it is small.", "Where the asymmetry is near 1, Vzz's sign and axis say little."]}, "run_times": {"this_property": ["r²SCAN single point with electric field gradients (12 atoms, 1,080 k-points): 19 s on 16 vCPUs (AMD EPYC).", "r²SCAN single point with electric field gradients (12 atoms, 480 k-points): 32 s on 4 vCPUs (AMD EPYC).", "r²SCAN single point (12 atoms, 480 k-points): 48 s on 4 vCPUs (AMD EPYC).", "Together these used 10 vCPU-minutes."]}}